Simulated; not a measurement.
{"formula": "HgIn3Br3", "space_group": "R-3", "property": "Bader charges", "method": {"name": "r²SCAN+rVV10, with Bader's analysis of the density", "program": "our DFT code", "known_error": "In our tests on over 100 crystals, our DFT code's and VASP's mean charges of an element differed by 0.01 e in the median, and by about 0.3 e at most, in perchlorates, where our DFT code's match a calculation with all the electrons."}, "notes": ["A Bader charge is not an oxidation state: in a salt it's usually smaller, and in an alloy it also counts how the atoms share the space.", "Our own script averages the atoms' charges, and gives any maximum of the density on a bond between two like atoms of a non-metal or metalloid to those atoms.", "The values leave out spin–orbit coupling."], "caution": "The crystal's structure or ground state is in some doubt; see the notes after the results.", "structure": {"cell": {"a": 9.254, "c": 18.402}, "sites": [["Hg", "6c", 0, 0, 0.1634], ["In", "18f", 0.0236, 0.3192, 0.7609], ["Br", "18f", 0.0116, 0.2528, 0.5982]], "relaxed_in": "r²SCAN+rVV10", "starting_structure": "a calculated one from the Alexandria database"}, "values": {"mean_charges_e": {"Hg": -0.17, "In": 0.73, "Br": -0.67}, "mean_basin_volumes_Å3": {"Hg": 34.5, "In": 26.8, "Br": 36.5}}, "ground_state": {"method": "r²SCAN+rVV10", "program": "our DFT code", "energy_above_hull_meV_per_atom": 60, "magnetic_order": "none"}, "notes_on_the_results": {"notes": ["The remaining notes are on the crystal's structure and ground state.", "At its size, the gap in r²SCAN+rVV10 is typically 20 to 40% too narrow, by our tests, and can be under half the real one."]}, "run_times": {"this_property": ["Our DFT code, r²SCAN+rVV10 single point with Bader charges (14 atoms, 80 k-points): 10 s on 16 vCPUs (Intel Xeon)."]}}